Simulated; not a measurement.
{"formula": "TiCrCo", "space_group": "Imma", "property": "altermagnetism and spin splitting", "method": {"name": "r²SCAN", "program": "The DFT code and BoltzTraP2 26.3.1", "known_error": "Its classing of a given order agreed with a second analysis for all 137 antiferromagnets in our tests, and r²SCAN overstated the largest splitting by 40% in the one metal that we set against photoemission (Yang et al., arXiv:2405.12575)."}, "notes": ["The remaining notes are on the crystal's structure and ground state.", "r²SCAN puts the magnetic metals Cr, Fe and Co too low in energy beside many of their compounds, so one that has been made can seem unstable, most of all where that element is among its competing phases.", "r²SCAN can give a metal moments that are too large, or that the real one lacks, and can choose the wrong order."], "caution": "The crystal's structure or ground state is in some doubt; see the notes after the results.", "values": {"is_altermagnet": true, "largest_spin_moment_within_a_sphere_μB": 1.63, "wave_type": "d", "mean_splitting_in_the_top_1_eV_of_filled_states_eV": 0.188, "mean_splitting_in_the_bottom_1_eV_of_empty_states_eV": 0.13, "largest_splitting_in_those_filled_states_eV": 1.153, "largest_spin_polarisation_of_a_current_percent": 25, "is_clearly_below_other_sorts_of_order": null, "best_other_order_less_best_altermagnet_meV_per_magnetic_atom": 20}, "structure": {"cell": {"a": 4.609, "b": 4.902, "c": 6.866}, "sites": [["Ti", "4e", 0, 0.25, 0.6229], ["Cr", "4c", 0.25, 0.25, 0.25], ["Co", "4a", 0, 0, 0]], "relaxed_in": "r²SCAN", "starting_structure": "a calculated one from the Alexandria database"}, "ground_state": {"method": "r²SCAN", "program": "dft", "energy_above_hull_meV_per_atom": 214, "magnetic_order": "antiferromagnetic"}, "notes_on_the_results": {"notes": ["In the calculated order, spins are opposed in all of the Cr–Cr pairs at 2.30 Å and in half of the Co–Cr pairs at 2.40 Å. The real crystal's pattern can be another.", "It is an altermagnet, of d-wave type. No translation or inversion takes one spin's atoms to the other's, but a twofold rotation does. So the two spins' bands are split, with a sign that changes across two surfaces through Γ. Of the orders that were searched, the best that isn't an altermagnet lies 30 meV per Cr or Co atom higher. An order that alternates from cell to cell is no altermagnet. For each of the 5 distinct ways to double the cell, the one that is most like this order was also run, with no atom moved from this order's own relaxed structure. The lowest of those, which alternates across the (011) planes, lies 20 meV per Cr or Co atom higher. Of the others, 1 couldn't be compared, since it turned into an altermagnet as the electrons converged. One more start in a doubled cell had only some of the spins alternate. Its cell and atoms were relaxed, after which its last run ends as an altermagnet, and isn't counted. The energy that is given for the best other order counts the lowest of the doubled cells too.", "The splittings leave out spin–orbit coupling, and are between each band and the same band of the other spin at its k-point. A mean splitting is over a mesh of 1,009 k-points that is skewed to keep off the planes where symmetry allows no splitting. The largest splitting found in the top 1 eV of the filled states is 1.15 eV, between −0.58 and +0.57 eV from the Fermi level, at the zone-boundary point k = (0.5, 0, 0.5). Bands are paired in order of energy, which understates a splitting where they cross. By BoltzTraP2, at 300 K and with one relaxation time for both spins, a current is polarised by up to 25%, one way roughly along [1 −1 1] and the other way roughly along [1 −1 −1]. Here k is in the reciprocal axes of the conventional cell.", "The remaining notes are on the crystal's structure and ground state.", "In its magnetic order, a distortion strains the crystal by up to 0.9%, which is averaged out in the structure that is given."]}, "run_times": {"this_property": ["r²SCAN single point with band energies (6 atoms, 1,100 k-points, bands at 504 k-points, spin-polarised): 61 s on 16 vCPUs (Intel Xeon).", "BoltzTraP2, band interpolation and Boltzmann transport for one spin (6 atoms, 6 bands, 1,376 irreducible k-points): 11 s on 16 vCPUs (Intel Xeon).", "r²SCAN single point, 6 runs (spin-polarised): from 32 s (6 atoms, 8×8×8 k-mesh) to 4.6 min (12 atoms, 256 k-points) on 16 vCPUs (Intel Xeon), summing to 10 min.", "r²SCAN relaxation, with its SCF unconverged (12 atoms, 256 k-points, spin-polarised): 3.7 min on 16 vCPUs (Intel Xeon).", "r²SCAN relaxation (12 atoms, 256 k-points, spin-polarised, 2 steps): 12 min on 16 vCPUs (Intel Xeon).", "r²SCAN single point (12 atoms, 256 k-points, spin-polarised): 66 s on 4 vCPUs (Intel Xeon).", "Together these used 7.3 vCPU-hours."]}}